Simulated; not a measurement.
{"formula": "Ba6PtAu2P", "space_group": "R3", "property": "Mössbauer parameters", "of": {"nucleus": "197Au"}, "method": {"name": "r²SCAN", "program": "dft", "known_error": "Those of linear gold(I) were 11 to 38% too small, and those of square-planar gold(III) up to 1.9 mm/s off, most of all where the measured one is near zero."}, "notes": ["Spin–orbit coupling is left out, which can move the gradients at and beside Pt and Au. In our tests it moved some heavy elements' by next to nothing, and Bi's in Bi₂Se₃ by over half.", "The line was fitted to shifts from −1.47 to +2.45 mm/s, so one outside that range may be further off."], "values": {"sites": {"Au1": {"isomer_shift_mm_per_s": null, "quadrupole_splitting_mm_per_s": -1.1, "Vzz_1e21_V_per_m2": -10.3, "asymmetry": 0, "Vzz_axis": "along c"}, "Au2": {"isomer_shift_mm_per_s": null, "quadrupole_splitting_mm_per_s": -0.18, "Vzz_1e21_V_per_m2": -1.65, "asymmetry": 0, "Vzz_axis": "along c"}}}, "structure": {"cell": {"a": 8.044, "c": 22.703}, "sites": [["Ba", "9b", 0.0108, 0.3667, 0], ["Ba", "9b", 0.0116, 0.6423, 0.5008], ["Pt", "3a", 0, 0, 0.2452], ["Au", "3a", 0, 0, 0.4308], ["Au", "3a", 0, 0, 0.9329], ["P", "3a", 0, 0, 0.7437]], "relaxed_in": "r²SCAN", "starting_structure": "a calculated one from the Alexandria database"}, "ground_state": {"method": "r²SCAN", "program": "dft", "energy_above_hull_meV_per_atom": 81, "magnetic_order": "none"}, "notes_on_the_results": {"notes": ["The parameters are for atoms at rest. Velocities are for the γ ray of 77.3 keV. The splitting has the sign of eQVzz, for the ground level's tabulated quadrupole moment Q of +547 mb (Stone, IAEA, INDC(NDS)-0833, 2021). A site's number counts its element's sites in the structure's order.", "At Au1 the isomer shift comes out as +8.38 mm/s.", "At Au2 the isomer shift comes out as +8.41 mm/s.", "By Löwdin's projections in the DFT code, Au1's d orbitals hold 9.73 electrons, and dxy + dx²−y² − (dxz + dyz)/2 − dz² is 0.00, with z along the axis of Vzz; Au2's d orbitals hold 9.73 electrons, and dxy + dx²−y² − (dxz + dyz)/2 − dz² is −0.01, with z along the axis of Vzz. These counts move charge from anions to cations, so they compare only between sites with like neighbours, and to about 0.03 electron. A positive imbalance makes Vzz more positive, but uneven p orbitals, which aren't counted, often outweigh it.", "The isomer shift is against a source in Pt, from the density at the nucleus by a straight line that is fitted to the measured shifts of 12 sites. It misses those by nearly a fifth of their range, so the shift isn't given as a value."]}, "run_times": {"this_property": ["r²SCAN single point with electric field gradients (10 atoms, 10×10×10 k-mesh): 2.0 min on 16 vCPUs (Intel Xeon).", "r²SCAN single point with electric field gradients on a coarser k-mesh as a check (10 atoms, 448 k-points): 3.4 min on 4 vCPUs (Intel Xeon).", "r²SCAN single point (10 atoms, 6×6×6 k-mesh): 21 s on 16 vCPUs (AMD EPYC).", "Together these used 51 vCPU-minutes."]}}